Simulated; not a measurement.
{"formula": "(NH4)2MgF4", "space_group": "P2_1/c", "property": "relaxed structure and formation energy", "method": {"name": "r²SCAN+rVV10", "program": "dft", "known_error": "On layered crystals in our tests, it missed measured formation enthalpies by 0.08 eV per atom and volumes by 1.9% on average. Its competing phases and elements may have used any of our builds. Put on one zero, their energies agreed within 0.13 meV per atom in nine of ten, but about one magnetic run in fifty ended in another state."}, "notes": ["The hull is built from a list of measured and predicted phases of these elements, in the same method. Most of those were relaxed by a learned potential and then loosely by DFT, which in a few left the potential's cell as it was.", "The formation energy leaves out zero-point energy, which matters with so much hydrogen, and in our tests those of compounds rich in N–H bonds lay 0.06 to 0.19 eV per atom below their measured enthalpies.", "A label such as H1 counts that element's sites, in the structure's order.", "Our list of phases has no other structure of this formula, so none was compared.", "The gap in r²SCAN+rVV10 is typically 20 to 30% too narrow, by our tests."], "values": {"formation_energy_eV_per_atom": -1.549, "energy_above_hull_meV_per_atom": 0, "cohesive_energy_eV_per_atom": 3.79, "band_gap_eV": 7.06, "gap_is_direct": true, "least_direct_gap_eV": 7.06, "density_g_per_cm3": 2.06, "volume_Å3_per_atom": 7.33, "magnetic_order": "none", "dimensions_of_bonding": 2, "is_polar": false, "nearest_neighbours_Å": {"N–H": 1.03, "H–F": 1.71, "Mg–F": 1.99}, "neighbours": {"N": "4 H at 1.03 Å", "H1 and H2": "1 N at 1.03 Å, facing 1 F at 1.71 to 1.74 Å (N–H···F 166 to 173°)", "H3 and H4": "1 N at 1.03 Å, facing 1 F at 1.77 to 1.78 Å (N–H···F 160°)", "Mg": "6 F (2 at 1.99 and 4 at 2.01 Å) [MgF₆ octahedron]", "F1": "1 H at 1.74 Å (bonded to another atom) and 2 Mg at 2.01 Å (Mg–F–Mg 170°)", "F2": "1 H at 1.71 Å (bonded to another atom) and 1 Mg at 1.99 Å"}, "lowest_mixture_of_other_formulas": [{"formula": "NH4F", "space_group": "P-43m", "share_of_atoms": 0.8, "formation_energy_eV_per_atom": -0.962, "structure_is_from": "our own calculations"}, {"formula": "MgF2", "space_group": "P4_2/mnm", "share_of_atoms": 0.2, "formation_energy_eV_per_atom": -3.872, "structure_is_from": "the Materials Project"}], "energy_above_that_mixture_meV_per_atom": -4}, "structure": {"cell": {"a": 7.24, "b": 5.687, "c": 5.641, "beta": 108.67}, "sites": [["N", "4e", 0.3133, 0.5033, 0.1311], ["H", "4e", 0.2102, 0.0921, 0.6809], ["H", "4e", 0.288, 0.6809, 0.1446], ["H", "4e", 0.2977, 0.0291, 0.4461], ["H", "4e", 0.453, 0.0331, 0.7434], ["Mg", "2a", 0, 0, 0], ["F", "4e", 0.0154, 0.2335, 0.7397], ["F", "4e", 0.289, 0.5188, 0.6307]], "relaxed_in": "r²SCAN+rVV10", "before_relaxation": {"source": "a calculated one from the Materials Project", "space_group": "P2_1/c", "cell": {"a": 5.886, "b": 5.77, "c": 13.844, "beta": 91.31}, "sites": [["N", "4e", 0.0042, 0.0089, 0.6591], ["N", "4e", 0.4791, 0.5134, 0.3398], ["H", "4e", 0.001, 0.5101, 0.2344], ["H", "4e", 0.0045, 0.1856, 0.6431], ["H", "4e", 0.1354, 0.0676, 0.3745], ["H", "4e", 0.1464, 0.5637, 0.1296], ["H", "4e", 0.3223, 0.0363, 0.8641], ["H", "4e", 0.3987, 0.5761, 0.6209], ["H", "4e", 0.4892, 0.0139, 0.7652], ["H", "4e", 0.4967, 0.6915, 0.3535], ["Mg", "2a", 0, 0, 0], ["Mg", "2d", 0.5, 0, 0.5], ["F", "4e", 0.0057, 0.0205, 0.1456], ["F", "4e", 0.2414, 0.2428, 0.4894], ["F", "4e", 0.2563, 0.7424, 0.5137], ["F", "4e", 0.5, 0.0232, 0.6433]]}}, "notes_on_the_results": {"notes": ["DFT reaches this structure both by itself and after a learned potential has taken the relaxation's first steps. No distortion of lower symmetry was looked for, except any that an order of spins or orbitals brings, so the crystal may be unstable against one.", "The crystal's relaxation began in space group P2_1/c with 60 atoms in the primitive cell, and ended within 0.03 Å of a smaller cell in that group.", "Through its 6 F, Mg shares corners with 4 Mg (Mg–F–Mg 170°). That count leaves out N.", "The strongest bonds, judged by their lengths, form layers and separate NH₄ groups, and the shortest contact between those is H–F at 1.71 Å. Between atoms other than H it is N–F at 2.72 Å.", "The formation energy is relative to N₂ molecules, H₂ molecules, hcp Mg and F₂ molecules.", "The NH₄F in the mixture lies 11 meV per atom below a measured form, which is in space group P6_3mc (COD 2107259).", "No moments survive from a start with parallel spins.", "The band gap is direct, at Γ."]}, "run_times": {"relaxation_and_ground_state": ["The learned potential PET-MAD, first guess at the structure, which DFT may not use (60 atoms): 20 s on 4 vCPUs (Intel Xeon).", "r²SCAN+rVV10 single point, 3 runs (spin-polarised): from 8 s (30 atoms, 48 k-points) to 11 s (60 atoms, 24 k-points) on 16 vCPUs (AMD EPYC), summing to 28 s.", "r²SCAN+rVV10 relaxation, 6 runs: from 7 s (30 atoms, 48 k-points, 2 steps) to 18 s (60 atoms, 100 k-points, 2 steps) on 16 vCPUs (AMD EPYC), summing to 73 s.", "r²SCAN+rVV10 single point with band energies, 2 runs (30 atoms, 48 k-points): 5 s (bands at 5 k-points) and 9 s (bands at 102 k-points) on 16 vCPUs (AMD EPYC).", "Together these used 32 vCPU-minutes."]}}